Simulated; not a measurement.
{"formula": "Ta2RuPt", "space_group": "C2/m", "property": "optical response and colour of a metal", "method": {"name": "r²SCAN", "program": "dft", "known_error": "In our tests on 21 metals, its reflectance near 633 nm missed the measured one by 4 percentage points in the median, but by 19 to 28 in copper, TiN and AuAl₂, and in an earlier test by 38 in VN."}, "notes": ["The spectrum is that of independent particles, without local fields or spin–orbit coupling. The free electrons' damping isn't calculated, but taken as 0.1 eV. The transitions between bands are smeared by 0.1 eV, and their lifetimes, which would smooth peaks and dips, are left out.", "A reflectance is a flat surface's at normal incidence, and the colour is that of its mirror reflection in daylight. They and ε are means over polarisations. The film is free-standing and has that mean ε, and the sunlight is AM1.5G. The sphere is far smaller than the wavelength, and a value for a range is a mean over photon energy.", "The lowest plasmon is taken as the first energy at which ε₁ rises through zero with an ε₂ under 2, or under 5 if that zero is sharp. The strongest peak of energy loss can lie far higher. Over 8 eV ε₁ often grazes zero, so the plasmon can be many eV wide, and another zero could have counted. Its energy hasn't been tested against measurement."], "values": {"unscreened_plasma_energy_of_free_electrons_eV": 4.57, "least_unscreened_plasma_energy_over_polarisations_eV": 3.45, "polarisation_of_plasmon_and_onset": "in the direction in which the crystal conducts best", "lowest_plasmon_eV": 15.03, "interband_onset_eV": null, "reflectance_percent": {"450 nm": 51, "550 nm": 56, "633 nm": 57, "650 nm": 58}, "permittivity_at_633_nm": {"ε1": 1.3, "ε2": 26}, "interband_ε2": {"0.5 eV": 76, "0.75 eV": 57, "1 eV": 43, "1.25 eV": 33, "1.5 eV": 30, "2 eV": 25, "3 eV": 18, "5 eV": 14}, "colour_CIELAB": {"L*": 80, "a*": -1, "b*": 4, "C*": 4}, "sunlight_absorbed_by_an_opaque_piece_percent": 39, "daylight_through_a_10_nm_film_percent": 18, "width_of_hyperbolic_range_eV": 0.0, "absorption_of_a_small_sphere_in_water_um2_per_um3": {"400 to 700 nm": 11, "700 to 1350 nm": 4.1}, "mean_interband_ε2_from_800_to_2500_nm": 45}, "structure": {"cell": {"a": 9.311, "b": 5.705, "c": 4.843, "beta": 92.44}, "sites": [["Ta", "8j", 0.1281, 0.248, 0.2972], ["Ru", "4i", 0.1181, 0, 0.7829], ["Pt", "4i", 0.375, 0, 0.1801]], "relaxed_in": "r²SCAN", "starting_structure": "a calculated one from the Alexandria database"}, "ground_state": {"method": "r²SCAN", "program": "dft", "energy_above_hull_meV_per_atom": 71, "magnetic_order": "none"}, "notes_on_the_results": {"notes": ["The free electrons' plasma energy is 4.57 eV (5.9 along b, 3.9 at 28° from c and 3.5 at 26° from a). The plasmon is given for light polarised in the direction in which the crystal conducts best. That polarisation's ε₁ first rises through zero at 1.66 eV, but with an ε₂ of 27 that is too damped to count as a plasmon. The lowest zero that is sharp, or has little loss, is the plasmon at 15.03 eV.", "For light polarised in the direction in which the crystal conducts best, the ε₂ of the transitions between bands is already over 1 at 0.3 eV, the lowest energy that is looked at, so no onset is given. A clear window, in which it stays under 1 just above the plasmon, is looked for only where the plasmon lies under 5 eV.", "At 633 nm, by axis, ε is −0.72 + 27i along b, 0.83 + 24i at 41° from c and 3.9 + 27i at 38° from a. Depending on the polarisation, the reflectance runs from 56 to 59%, a contrast of 3 points.", "The absorption of a small sphere of it in water has no strong, clear peak between 0.5 and 5 eV, but rises to 39 μm² per μm³ by 5 eV. The sphere's plasmon needs ε₁ near −3.5 and a small ε₂.", "From 2.31 eV to 4.44 eV, ε₁ is negative for one polarisation and positive for another, and that is the widest of several such stretches. But to count as hyperbolic it has to be larger in size than ε₂ in both, and no such range is 0.05 eV wide. Within that stretch it comes nearest at 4.12 eV, where ε is −2.1 + 16i along b and 2.5 + 19i perpendicular to the ab plane."]}, "run_times": {"this_property": ["r²SCAN single point with independent-particle optics (8 atoms, 504 k-points, 252-point k-mesh for the optics, 141 bands, k·p interpolation between the k-points): 3.5 min on 4 vCPUs (Intel Xeon)."]}}